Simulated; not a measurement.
{"formula": "Na3Ce2USe6", "space_group": "C2/m", "property": "band gap", "method": {"name": "HSE06, without phonons or spin–orbit coupling", "program": "dft", "known_error": "We have no test on such magnets, and in our tests on four magnetic dioxides of actinides HSE06 missed the measured gap by 0.3 eV on average."}, "notes": ["The least direct gap is taken within one spin.", "HSE06's band edges were sought on its k-mesh, at points where the ground state's bands lie at or near their edges, and where its own levels pointed to a narrower gap. So a place that symmetry doesn't fix is usually taken from those bands, and is only rough.", "Spin–orbit coupling, which is left out, splits a partly filled f shell, and may change this gap markedly.", "Coordinates of k are in the reciprocal axes of the conventional cell.", "The remaining notes are on the crystal's structure and ground state.", "r²SCAN leaves the 4f electron of trivalent Ce at the Fermi level, which can make an insulator a metal. A partly filled 4f shell has several states in r²SCAN, and a calculation can end in one that is up to 0.1 eV per atom above the lowest.", "A partly filled 5f shell has several states in r²SCAN, and a calculation can end in one that is up to 0.1 eV per atom above the lowest, with another gap and another ranking of the magnetic orders.", "The ground state's moments on uranium are the spins alone, without the orbital moments that spin–orbit coupling brings. The real moments on uranium, and their order, may be quite different, or they may vanish.", "r²SCAN puts the filled 5f levels of uranium too high and the empty ones too low, so the real gap may be much wider than r²SCAN's.", "r²SCAN+rVV10 can choose the wrong magnetic order, or give one to a crystal that really has none."], "caution": "The crystal's structure or ground state is in some doubt; see the notes after the results.", "values": {"band_gap_eV": 1.09, "gap_type": "indirect", "valence_top_at": "near k = (0.67, 0, −0.33)", "conduction_bottom_at": "zone-boundary point k = (0, 1, 0)", "least_direct_gap_eV": 1.13, "least_direct_gap_at": "zone-boundary point k = (0.5, 0.5, −0.5)", "band_gap_with_spin_orbit_eV": null}, "structure": {"cell": {"a": 7.404, "b": 12.824, "c": 7.296, "beta": 109.77}, "sites": [["Na", "2a", 0, 0, 0], ["Na", "4g", 0, 0.3325, 0], ["Ce", "4h", 0, 0.1666, 0.5], ["U", "2d", 0, 0.5, 0.5], ["Se", "4i", 0.2499, 0, 0.7403], ["Se", "8j", 0.2453, 0.3349, 0.7405]], "relaxed_in": "r²SCAN+rVV10", "starting_structure": "a calculated one from the Alexandria database"}, "ground_state": {"method": "r²SCAN+rVV10", "program": "dft", "energy_above_hull_meV_per_atom": 1, "band_gap_eV": 0.44, "band_gap_with_spin_orbit_eV": 0.31, "magnetic_order": "ferromagnetic", "kind_of_order_is_decided_in_this_method": false}, "notes_on_the_results": {"notes": ["Both edges belong to the majority spin.", "HSE06 with spin–orbit coupling isn't set up here for magnets. The change that the coupling makes in r²SCAN+rVV10 would leave a gap of 0.96 eV, but what it does to this partly filled shell there needn't hold in HSE06.", "The remaining notes are on the crystal's structure and ground state.", "The magnetic order is undecided, since the lowest states are too close to rank with confidence.", "The gap depends on the order: in r²SCAN+rVV10 and on the same k-points, another state, with opposed spins and no net moment, has a gap that is 0.13 eV wider."]}, "run_times": {"this_property": ["HSE06 single point with band energies, 2 runs (12 atoms, 3×3×3 k-mesh, bands at 6 k-points, spin-polarised): 8.4 to 43 min each on 16 vCPUs (Intel Xeon).", "PBEsol+U single point, 2 runs (12 atoms, 8 k-points, spin-polarised): 32 s to 4.3 min each on 4 vCPUs (Intel Xeon).", "PBEsol+U search for the lowest filling of the orbitals (12 atoms, 8 k-points, spin-polarised, light settings): 4.7 min on 4 vCPUs (Intel Xeon).", "Together these used 14 vCPU-hours."]}}